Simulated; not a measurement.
{"formula": "Pr(HSeO3)(SeO3)", "space_group": "Pca2_1", "property": "orbital make-up of the electronic states", "method": {"name": "r²SCAN+rVV10, with Löwdin's projections of the states", "program": "our DFT code", "known_error": "In our tests on 61 crystals, our DFT code and VASP agreed within 0.05 eV on a centre and 1 point on a share nine times in ten, but another choice of orbitals often changes a share by 10 to 60% of itself, and typically moves a centre by 0.1 eV, or by 0.3 for an early metal's d and 0.7 for a metal's p."}, "notes": ["Our DFT code projects the states on free atoms' orbitals, made orthogonal by Löwdin's method, and our own script averages over energy, so counts and shares are approximate.", "A shell's centre is the mean energy of the middle 80% of its filled states, over all its element's atoms, and its marks are the means around their 10% and 90% points. Its count includes its share of the bonds, so a formally empty shell has one too.", "Energies are from the valence-band top, and states are counted down to −12 eV. A shell may have gaps between its marks, so its centre is a mean and needn't be a level. Weight in a distant band can pull a mark far out, and the centre too.", "The shares of the highest filled and the lowest empty state are means over any states that are degenerate with them. Those within 0.3 eV can differ, since a flatter band nearby can outweigh that state.", "The rest of the states lies in shells that aren't named, such as most elements' outer s, or in no orbital, as between the atoms. Most metals' empty p shells aren't projected on, so their neighbours' counts and shares take in part of that weight.", "The d shell of Pr is wide enough to take in part of the neighbours' states, so its weight in the filled states can be too high.", "These states are calculated without spin–orbit coupling, which would split Se 4p.", "The remaining notes are on the crystal's structure and ground state.", "Pr is calculated as trivalent, with its 4f electrons held in the core, so their moment and levels are left out. Its PAW file is pslibrary's, regenerated with an added f projector that was set by agreement with VASP.", "Pr's filled 4f level can really lie above the anions' bands, and narrow the gap greatly.", "The gap in r²SCAN+rVV10 is usually too narrow, unless a real 4f level lies inside it."], "caution": "Some of these results are doubtful; see the notes after them.", "values": {"filled_shells": {"Pr 5d": {"electrons_per_atom": 1.1, "centre_eV": -3.2, "lower_mark_eV": -6.3, "upper_mark_eV": -1.0}, "H 1s": {"electrons_per_atom": 0.3, "centre_eV": -7.28, "lower_mark_eV": -10.9, "upper_mark_eV": -3.9}, "Se 4p": {"electrons_per_atom": 2.1, "centre_eV": -4.77, "lower_mark_eV": -7.1, "upper_mark_eV": -1.3}, "O 2p": {"electrons_per_atom": 4.8, "centre_eV": -2.67, "lower_mark_eV": -6.3, "upper_mark_eV": -0.7}}, "shares_within_0.3_eV_of_the_valence_band_top_percent": {"O 2p": 78, "Se 4p": 10, "Pr 5d": 2, "the rest": 11}, "shares_within_0.3_eV_of_the_conduction_band_bottom_percent": {"Se 4p": 50, "O 2p": 25, "Pr 5d": 6, "H 1s": 1, "the rest": 18}, "shares_of_the_highest_filled_state_percent": {"O 2p": 77, "Se 4p": 11, "Pr 5d": 1, "the rest": 11}, "shares_of_the_lowest_empty_state_percent": {"Se 4p": 51, "O 2p": 27, "Pr 5d": 3, "H 1s": 1, "the rest": 18}}, "structure": {"cell": {"a": 8.403, "b": 7.057, "c": 18.607}, "sites": [["Pr", "4a", 0.051, 0.0785, 0], ["Pr", "4a", 0.1534, 0.5764, 0.0854], ["H", "4a", 0.0921, 0.2766, 0.8024], ["H", "4a", 0.1646, 0.2014, 0.2864], ["Se", "4a", 0.0974, 0.4302, 0.4433], ["Se", "4a", 0.1325, 0.5586, 0.7375], ["Se", "4a", 0.1699, 0.9154, 0.3461], ["Se", "4a", 0.1952, 0.0624, 0.6411], ["O", "4a", 0.0164, 0.1418, 0.6133], ["O", "4a", 0.0038, 0.1913, 0.8652], ["O", "4a", 0.0401, 0.73, 0.9726], ["O", "4a", 0.0742, 0.5971, 0.5105], ["O", "4a", 0.0872, 0.5282, 0.6503], ["O", "4a", 0.0796, 0.1178, 0.3057], ["O", "4a", 0.1714, 0.3191, 0.7638], ["O", "4a", 0.17, 0.2267, 0.113], ["O", "4a", 0.1803, 0.6311, 0.2255], ["O", "4a", 0.2072, 0.992, 0.4296], ["O", "4a", 0.2187, 0.9023, 0.5709], ["O", "4a", 0.2241, 0.356, 0.9733]], "relaxed_in": "r²SCAN+rVV10", "starting_structure": "a calculated one from the Materials Project"}, "ground_state": {"method": "r²SCAN+rVV10", "program": "our DFT code", "energy_above_hull_meV_per_atom": 0, "magnetic_order_without_4f_moments": "none"}, "notes_on_the_results": {"notes": ["What a shell has below the lowest energy that is counted, as in the 2s bands of N, O and F, is left out, so its count can be short. That limit may run through a band here, so the marks and centres of H 1s may depend on it."]}, "run_times": {"this_property": ["Our DFT code, r²SCAN+rVV10 single point with density of states (80 atoms, 36 k-points, 168-point k-mesh for the density of states): 14 min on 16 vCPUs (Intel Xeon)."]}}